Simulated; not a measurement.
{"formula": "CaPtAu2", "space_group": "P4/mmm", "property": "electric field gradients and quadrupole couplings", "method": {"name": "r²SCAN", "program": "dft", "known_error": "These runs use's own PAW data, which differ from the ground state's."}, "notes": ["The gradients are for atoms at rest. Vzz is the tensor's principal value of largest size. A coupling is the size of eQVzz/h, for the isotope's tabulated quadrupole moment Q (Stone, IAEA, INDC(NDS)-0833, 2021).", "Spin–orbit coupling is left out, which can move the gradients at and beside Pt and Au. In our tests it moved some heavy elements' by next to nothing, and Bi's in Bi₂Se₃ by over half.", "We haven't compared a gradient at Pt with measurement, so the known error doesn't cover it."], "caution": "Some of these results are doubtful; see the notes after them.", "values": {"sites": {"Ca": {"Vzz_1e21_V_per_m2": 1.38, "asymmetry": 0.0, "isotope": "43Ca", "quadrupole_coupling_size_MHz": 1.36, "highest_NQR_line_MHz": 0.291}, "Pt": {"Vzz_1e21_V_per_m2": -8.29, "asymmetry": 0.0}, "Au": {"Vzz_1e21_V_per_m2": 17.1, "asymmetry": 0.88, "Vzz_axis": "at right angles to c", "isotope": "197Au", "quadrupole_coupling_size_MHz": 226, "highest_NQR_line_MHz": 127}}}, "structure": {"cell": {"a": 4.202, "c": 4.14}, "sites": [["Ca", "1a", 0, 0, 0], ["Pt", "1c", 0.5, 0.5, 0], ["Au", "2e", 0, 0.5, 0.5]], "relaxed_in": "r²SCAN", "starting_structure": "a calculated one from the Alexandria database"}, "ground_state": {"method": "r²SCAN", "program": "dft", "energy_above_hull_meV_per_atom": 99, "magnetic_order": "none"}, "notes_on_the_results": {"notes": ["By Löwdin's projections in the DFT code, Au's d orbitals hold 9.67 electrons, and dxy + dx²−y² − (dxz + dyz)/2 − dz² is −0.01, with z along the axis of Vzz. These counts move charge from anions to cations, so they compare only between sites with like neighbours, and to about 0.03 electron. A positive imbalance makes Vzz more positive, but uneven p orbitals, which aren't counted, often outweigh it.", "The gradient at Pt is what is left of large parts that cancel.", "The gradient at Au is less sure than the known error says. Those of linear gold(I) were 11 to 38% too small, and those of square-planar gold(III) up to 1.9 mm/s off, most of all where the measured one is near zero.", "At Ca and Pt, a coarser mesh of k-points may change the gradient by up to a quarter, or by 0.04 × 10²¹ V/m² where it is small.", "Where the asymmetry is near 1, Vzz's sign and axis say little."]}, "run_times": {"this_property": ["r²SCAN single point with electric field gradients (4 atoms, 13,718 k-points): 2.2 min on 4 vCPUs (Intel Xeon).", "r²SCAN single point with electric field gradients on a coarser k-mesh as a check (4 atoms, 5,200 k-points): 24 s on 4 vCPUs (Intel Xeon).", "r²SCAN single point (4 atoms, 2,662 k-points): 43 s on 4 vCPUs (Intel Xeon).", "Together these used 13 vCPU-minutes."]}}